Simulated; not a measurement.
{"formula": "V4O9", "space_group": "Pnma", "property": "Bader charges", "method": {"name": "r²SCAN+U (U = 1 eV on V), with Bader's analysis of the density", "program": "our DFT code", "known_error": "In our tests on over 100 crystals, our DFT code's and VASP's mean charges of an element differed by 0.01 e in the median, and by about 0.3 e at most, in perchlorates, where our DFT code's match a calculation with all the electrons."}, "notes": ["Sites are numbered by element in the order of the structure's list, and are given only where an element's atoms differ by 0.05 e or more.", "A Bader charge is not an oxidation state: in a salt it's usually smaller, and in an alloy it also counts how the atoms share the space.", "Our own script averages the atoms' charges, and gives any maximum of the density on a bond between two like atoms of a non-metal or metalloid to those atoms.", "Electrons between the atoms, as in an electride, count as an atom's unless the density has a maximum there.", "The remaining notes are on the crystal's structure and ground state.", "r²SCAN+U can choose the wrong magnetic order, or give one to a crystal that really has none.", "A U can give moments to a compound with one d electron that really has none, as it does the metal SrVO₃, and VO₂, whose ions really pair."], "caution": "The crystal's structure or ground state is in some doubt; see the notes after the results.", "structure": {"cell": {"a": 17.733, "b": 3.624, "c": 9.398}, "sites": [["V", "4c", 0.0067, 0.25, 0.2292], ["V", "4c", 0.1838, 0.25, 0.0447], ["V", "4c", 0.3334, 0.25, 0.2951], ["V", "4c", 0.4194, 0.25, 0.96], ["O", "4c", 0.0511, 0.25, 0.4501], ["O", "4c", 0.1073, 0.25, 0.1423], ["O", "4c", 0.1558, 0.25, 0.8425], ["O", "4c", 0.2609, 0.25, 0.1851], ["O", "4c", 0.2978, 0.25, 0.4875], ["O", "4c", 0.3338, 0.25, 0.9145], ["O", "4c", 0.4116, 0.25, 0.1564], ["O", "4c", 0.454, 0.25, 0.4089], ["O", "4c", 0.4761, 0.25, 0.7761]], "relaxed_in": "r²SCAN+U (U = 1 eV on V)", "starting_structure": "a measured one from the Crystallography Open Database"}, "values": {"mean_charges_e": {"V": 2.27, "O": -1.01}, "charges_of_unlike_sites_e": {"V1": 2.27, "V2": 2.21, "V3": 2.28, "V4": 2.31, "O1": -1.18, "O2": -0.94, "O3": -1.11, "O4": -0.94, "O5": -1.13, "O6": -0.75, "O7": -1.1, "O8": -0.81, "O9": -1.1}, "mean_basin_volumes_Å3": {"V": 7.0, "O": 13.7}}, "ground_state": {"method": "r²SCAN+U", "program": "our DFT code", "energy_above_hull_meV_per_atom": 9, "magnetic_order": "ferromagnetic", "kind_of_order_is_decided_in_this_method": false}, "notes_on_the_results": {"notes": ["The remaining notes are on the crystal's structure and ground state.", "Started from a learned potential's guess instead, DFT relaxes the crystal into another form, with space group Pnma and 11.74 Å³ per atom, which is 3 meV per atom lower.", "The magnetic order is undecided, since the lowest states are too close to rank with confidence.", "The crystal comes out as a metal with its U, which suits insulators: a U favours moments, and an order of charges or orbitals that would open a gap can be missed."]}, "run_times": {"this_property": ["Our DFT code, r²SCAN+U single point with Bader charges (52 atoms, 144 k-points, spin-polarised): 6.1 min on 16 vCPUs (AMD EPYC)."]}}